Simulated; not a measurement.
{"formula": "Sc6CrRu5", "space_group": "Cmmm", "property": "Bader charges", "method": {"name": "r²SCAN, with Bader's analysis of the density", "program": "our DFT code", "known_error": "In our tests on over 100 crystals, our DFT code's and VASP's mean charges of an element differed by 0.01 e in the median, and by about 0.3 e at most, in perchlorates, where our DFT code's match a calculation with all the electrons."}, "notes": ["Sites are numbered by element in the order of the structure's list, and are given only where an element's atoms differ by 0.05 e or more.", "A Bader charge is not an oxidation state: in a salt it's usually smaller, and in an alloy it also counts how the atoms share the space.", "Our own script averages the atoms' charges, and gives any maximum of the density on a bond between two like atoms of a non-metal or metalloid to those atoms.", "Electrons between the atoms, as in an electride, count as an atom's unless the density has a maximum there.", "The remaining notes are on the crystal's structure and ground state.", "r²SCAN puts the magnetic metals Cr, Fe and Co too low in energy beside many of their compounds, so one that has been made can seem unstable, most of all where that element is among its competing phases.", "r²SCAN can give a metal moments that are too large, or that the real one lacks, and can choose the wrong order."], "structure": {"cell": {"a": 4.536, "b": 13.659, "c": 6.464}, "sites": [["Sc", "4k", 0, 0, 0.263], ["Sc", "8n", 0, 0.3287, 0.2554], ["Cr", "2b", 0.5, 0, 0], ["Ru", "2c", 0.5, 0, 0.5], ["Ru", "4i", 0, 0.1616, 0], ["Ru", "4j", 0, 0.1666, 0.5]], "relaxed_in": "r²SCAN", "starting_structure": "a calculated one from the Alexandria database"}, "values": {"mean_charges_e": {"Sc": 1.46, "Cr": -0.27, "Ru": -1.7}, "charges_of_unlike_sites_e": {"Ru1": -1.78, "Ru2": -1.8, "Ru3": -1.55}, "mean_basin_volumes_Å3": {"Sc": 10.3, "Cr": 18.0, "Ru": 24.0}}, "ground_state": {"method": "r²SCAN", "program": "our DFT code", "energy_above_hull_meV_per_atom": 16, "magnetic_order": "antiferromagnetic"}, "run_times": {"this_property": ["Our DFT code, r²SCAN single point with Bader charges (24 atoms, 216 k-points, spin-polarised): 37 s on 16 vCPUs (AMD EPYC)."]}}